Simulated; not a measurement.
{"formula": "HfNbCoSi2", "space_group": "C2/m", "property": "surface energy and work function", "of": {"face": "(1 0 0)", "termination": "Hf, with Si at 0.10 Å beneath it as cut"}, "method": {"name": "r²SCAN on a slab", "program": "dft", "known_error": "In our r²SCAN tests on four faces of Fe and Ni, work functions were 0.25 to 1.0 eV too low, and Fe's mean surface energy matched measurement; other magnets' are untested."}, "notes": ["The slab was started in the crystal's magnetic order, and no other was tried at the face.", "The surface stress is rough: in our test on one face of a metal, it went from 0.8 to 1.9 N/m with the mesh and the thickness.", "The moments are sizes, for each element's outermost atoms, however deep those lie. Each is within a sphere whose radius is about 0.4 of its atom's shortest bond, so a change in that bond at the face changes the value by that alone.", "The cut parts a slightly buckled plane of atoms, and a face that ends in the whole plane can have very different values.", "The slab is bare and stoichiometric. A learned potential (PET-OMat) chose its cut and starting positions, from which r²SCAN relaxed it. A reconstruction may have been missed, and no other thickness was tried.", "The values leave out spin–orbit coupling.", "The remaining notes are on the crystal's structure and ground state.", "r²SCAN puts the magnetic metals Cr, Fe and Co too low in energy beside many of their compounds, so one that has been made can seem unstable, most of all where that element is among its competing phases.", "r²SCAN can give a metal moments that are too large, or that the real one lacks, and can choose the wrong order."], "structure": {"cell": {"a": 9.552, "b": 3.851, "c": 9.203, "beta": 119.13}, "sites": [["Hf", "4i", 0.0055, 0, 0.1783], ["Nb", "4i", 0.1873, 0, 0.5972], ["Co", "4i", 0.2788, 0, 0.1285], ["Si", "4i", 0.3528, 0, 0.9248], ["Si", "4i", 0.4827, 0, 0.6187]], "relaxed_in": "r²SCAN", "starting_structure": "a calculated one from the Open Quantum Materials Database", "slab": {"atoms": 60, "thickness_A": 12.5, "surface_cell": {"a": 3.85, "b": 18.41, "gamma": 90.0}}}, "values": {"surface_energy_J_per_m2": 2.52, "work_function_eV": 3.81, "tensile_surface_stress_averaged_over_directions_N_per_m": 2.1, "outer_atoms_move_out_from_slab_middle_A": {"Hf": -0.14}, "moment_within_spheres_of_topmost_atoms_μB": {"Co": 1.42}, "their_moment_within_spheres_in_the_crystal_μB": {"Co": 0.79}}, "ground_state": {"method": "r²SCAN", "program": "dft", "energy_above_hull_meV_per_atom": 27, "magnetic_order": "antiferromagnetic"}, "notes_on_the_results": {"notes": ["The cut breaks 16.9 Hf–Co (2.76 to 2.81 Å), 16.9 Hf–Si (2.82 to 3.07 Å), 11.3 Nb–Si (2.82 Å), 5.6 Co–Si (2.33 Å), 5.6 Hf–Nb (3.37 Å), 5.6 Si–Si (2.36 to 2.46 Å), 2.8 Hf–Hf (3.23 Å) and 2.8 Nb–Nb (3.13 Å) bonds per nm², for the two new faces together."]}, "run_times": {"this_property": ["The learned potential PET-OMat, first guess at the structure, which DFT may not use (20 atoms): 10 s on 4 vCPUs (AMD EPYC).", "The learned potential PET-OMat, screening and relaxations of candidate slabs, 4 runs: from 66 s (at most 109 atoms, 2 faces) to 2.9 min (at most 96 atoms, 10 faces) on 16 vCPUs, summing to 6.8 min.", "r²SCAN relaxation in a fixed cell, 3 runs (spin-polarised, cell with vacuum): from 2.0 min (40 atoms, 40 k-points, 6 steps) to 9.2 min (40 atoms, 50 k-points, 6 steps) on 16 vCPUs (Intel Xeon), summing to 15 min.", "r²SCAN single point, 6 runs (spin-polarised): from 3.1 min (20 atoms, 735 k-points) to 8.6 min (40 atoms, 105 k-points, cell with vacuum) on 16 vCPUs, summing to 32 min.", "Together these used 14 vCPU-hours.", "These runs were for 3 cuts of its faces together."]}}